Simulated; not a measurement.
{"material": "amorphous SiO₂/largely crystalline HfO₂ with an oxide layer of 50% Na and 50% Tc, at 10.9×10¹⁴ cations/cm²", "family": "thinner and thicker dipole layers between amorphous silica and largely crystalline hafnia", "design": {"dopant": "Na", "codopant": "Tc", "share": 50, "cations": 12}, "added_cations_1e14_per_cm2": {"Na": 5.44, "Tc": 5.44}, "method": "Learned potentials made this structure. NEP89 quenched the two films, and PET-MAD relaxed them, and then, with every mass set to 25 u, melted the middle of the stack at 5000 K, held it at 3200 K for 4.5 ps, cooled it to 1400 K in 9 ps and then to 100 K, and relaxed it. r²SCAN at 500 eV (PAW, Γ point, dipole correction) then relaxed it for up to 12 steps, towards 0.12 eV/Å. Atoms tagged 0 stayed where the potentials put them, and those tagged 2 moved as one body. The undoped stacks' and crystalline oxides' values were calculated beforehand in the DFT code, with the same PAW files. A threshold shift is the vacuum step of a blank, which is the same stack with a layer of HfO₂, less this stack's. In trials with Tc alone, at eight cations a cell, no chain of bonds joined the silica to the hafnia in 8 of 11 cells. The shift of such a cell is that of two separate faces with the oxide between them, and not of a bonded gate stack. The blank's layer has as many cations as this one. What HSE06 adds to the blank is taken from a blank with eight. No cell was tested for whether bonds still join the silica to the hafnia.", "check_against_measurements": "At this dose the method failed its check. With La, Al and Y, mean shifts from the blank were 0.37 V off, where predicting no shift gives 0.29, though the three came out in the measured order. From the stack with no layer, which wasn't the check's zero, they were 0.20 V off. The measured values were interpolated or scaled from other doses, and the other elements and quantities are unchecked at this one. No measured shift was compared for Na. No measured shift was compared for Tc.", "limits": "There is no silicon channel, gate metal or fixed charge, and the layer was put at the interface by hand. The potentials have no explicit long-range electrostatics. PET-MAD's energies favour large dipoles more than r²SCAN's do, so it probably exaggerates differences between layers. The slab's free faces can set its gap. The melt's height is fixed by an assumed volume for each oxide, which the added thickness mostly repeats.", "note": "This is one small glass. Its step scatters from glass to glass by 0.6 to 1.2 V, depending on the layer, so only the mean of many is a prediction. A state's shares are as the DFT code divides it among the atoms, and another division would give other shares.", "zero_of_the_shifts": "The blank only adds HfO₂ to HfO₂, which should shift nothing, yet its vacuum step lies 0.41 ± 0.05 V from that of the stack with no layer, for an unknown cause. So the zero of these shifts is unsure by about that much, and those from the blank were mostly more negative than the measured ones.", "left_out_of_the_mean_because": "the gap was under 0.2 eV", "r2SCAN": {"vacuum_step_hafnia_less_silica_eV": 1.105, "slab_gap_eV": 0.059, "highest_filled_state_shares": {"O": 0.95, "Si": 0.0, "Hf": 0.05, "Tc": 0.0, "Na": 0.0}, "lowest_empty_state_shares": {"O": 0.48, "Si": 0.01, "Hf": 0.0, "Tc": 0.51, "Na": 0.0}, "threshold_shift_V": -3.652, "largest_force_left_eV_per_angstrom": 0.665, "dopants": {"Na": {"effective_coordination_number": 4.56, "oxygen_bond_angstrom": 2.464, "share_of_its_oxygens_on_Si": 0.18, "share_of_its_oxygens_on_Hf": 0.39}, "Tc": {"effective_coordination_number": 3.98, "oxygen_bond_angstrom": 1.727, "share_of_its_oxygens_on_Si": 0.04, "share_of_its_oxygens_on_Hf": 0.36}}, "Si_O_Si_bridges": 47, "oxygens_on_one_Si": 2, "O_O_bonds": 0}, "structure_from_the_learned_potentials": {"cell_angstrom": [10.5, 10.5, 32.0], "elements": "O O Si O O O O Si Si O O Si O O O Si O O Si Si Si O O Si O O O Si O O Si Si O O O O O Si Si O O O Si Si O O Si O O Si O O O O O O O O O Si O Si Si O O O O Si Si O O Si Hf O O O Hf Hf O O O Hf O Hf O Hf Hf O O Hf Hf O O O O Hf O O O O Hf Hf O Hf Hf O O O O O O O O O Hf Hf Hf Hf O O O O O Hf O O Hf O O O O Hf O O O Hf Hf O O O Hf O O O Tc Tc O O O Na O Tc O O O Na O O O O O Na O Na O Tc O Tc Na O O O O Tc O O Na O O O", "tags": "100010111010110001101101111100110011101101010001000101011110010100001000112212121111212222222122211212122112112211121222122111111112122211221221111111111111111111111111111111111111", "positions_angstrom": [[9.777, 2.607, 10.589], [0.514, 7.755, 7.984], [7.578, 5.099, 6.023], [5.448, 2.96, 7.377], [0.608, 0.88, 11.897], [6.96, 9.418, 5.806], [9.686, 9.56, 13.213], [0.808, 2.197, 10.88], [2.692, 0.527, 9.442], [1.35, 4.02, 5.439], [1.907, 9.289, 12.744], [0.034, 3.964, 6.423], [1.399, 1.488, 9.562], [1.229, 8.374, 17.331], [3.249, 5.728, 5.669], [6.077, 6.374, 8.277], [7.47, 6.648, 5.449], [0.206, 8.671, 10.98], [8.71, 1.727, 9.748], [3.808, 7.034, 6.433], [6.105, 3.097, 10.382], [9.91, 6.396, 9.791], [5.039, 7.69, 5.604], [8.59, 8.282, 13.33], [1.045, 6.157, 11.813], [7.961, 0.486, 10.502], [7.536, 2.905, 9.584], [5.254, 5.696, 11.175], [6.71, 7.757, 7.71], [0.316, 5.029, 7.614], [6.477, 0.239, 9.842], [3.217, 10.225, 12.531], [4.504, 6.445, 7.807], [2.979, 3.756, 7.51], [1.611, 1.313, 16.808], [3.041, 0.912, 13.7], [9.054, 7.128, 12.23], [4.164, 3.02, 8.334], [10.308, 7.076, 11.21], [8.45, 7.602, 14.734], [4.05, 3.232, 5.186], [1.899, 5.765, 9.425], [5.555, 2.891, 5.771], [0.449, 9.76, 12.178], [9.461, 0.794, 8.617], [3.743, 1.508, 8.742], [9.966, 0.881, 7.087], [3.182, 0.186, 10.961], [0.534, 10.145, 6.775], [2.902, 4.169, 5.919], [2.411, 9.718, 8.514], [6.029, 6.197, 9.849], [6.595, 4.036, 5.259], [6.093, 4.285, 11.577], [0.008, 2.388, 6.811], [3.674, 7.537, 18.286], [5.614, 7.01, 12.129], [1.648, 3.589, 11.17], [3.645, 5.525, 11.252], [0.559, 6.25, 8.625], [9.084, 4.483, 5.857], [5.828, 8.657, 11.987], [1.488, 8.949, 7.429], [4.798, 3.744, 9.621], [8.576, 0.774, 6.277], [6.12, 1.372, 5.596], [6.996, 5.216, 7.558], [7.029, 0.372, 6.532], [2.074, 5.202, 10.952], [2.605, 8.134, 6.543], [6.599, 0.377, 8.156], [6.583, 7.89, 6.085], [4.679, 10.25, 22.648], [2.892, 0.898, 22.417], [6.576, 5.459, 26.806], [1.657, 0.211, 25.0], [6.282, 0.953, 20.317], [2.768, 8.958, 25.282], [8.144, 5.462, 23.085], [9.434, 3.709, 24.801], [6.634, 1.808, 15.464], [4.458, 6.836, 22.668], [5.9, 2.858, 20.388], [3.476, 5.566, 19.263], [4.134, 1.961, 26.77], [1.4, 6.141, 21.735], [0.182, 0.207, 26.387], [4.187, 0.212, 24.806], [9.382, 1.96, 26.761], [2.771, 1.96, 25.291], [8.018, 5.458, 25.278], [9.381, 5.463, 26.757], [6.577, 8.954, 26.806], [9.811, 6.305, 20.891], [1.325, 1.959, 26.814], [5.432, 0.205, 26.391], [4.184, 3.708, 24.807], [2.997, 8.898, 23.144], [9.704, 4.896, 17.265], [6.903, 3.706, 24.999], [2.445, 3.065, 17.857], [5.431, 7.206, 26.384], [8.607, 3.85, 20.734], [5.432, 3.707, 26.392], [8.02, 1.958, 25.284], [8.55, 2.192, 23.146], [5.649, 5.408, 22.037], [1.654, 3.709, 25.0], [8.408, 4.129, 14.844], [7.779, 7.882, 21.03], [9.432, 7.207, 24.795], [6.904, 0.207, 24.996], [8.391, 8.976, 23.202], [2.969, 4.916, 17.336], [10.221, 4.661, 19.624], [0.179, 3.708, 26.389], [8.582, 0.335, 22.431], [2.768, 5.46, 25.284], [1.324, 5.461, 26.808], [9.436, 0.212, 24.799], [2.826, 5.586, 23.146], [4.182, 7.206, 24.8], [6.577, 1.955, 26.81], [9.502, 4.0, 22.666], [2.087, 5.976, 14.964], [8.188, 0.38, 20.461], [1.644, 9.876, 21.938], [3.466, 4.223, 13.477], [3.253, 3.602, 19.575], [3.321, 6.774, 20.972], [6.43, 0.74, 22.336], [0.179, 7.208, 26.381], [5.52, 8.487, 22.633], [1.651, 7.209, 24.989], [4.134, 8.956, 26.756], [8.018, 8.957, 25.276], [6.627, 4.63, 20.552], [0.007, 0.414, 21.847], [6.902, 7.208, 24.989], [1.326, 8.955, 26.806], [9.267, 7.186, 22.682], [9.383, 8.959, 26.752], [4.132, 5.461, 26.762], [1.406, 5.821, 19.582], [8.14, 7.549, 19.383], [5.73, 1.057, 16.715], [5.459, 5.512, 19.212], [9.532, 8.286, 18.764], [4.587, 9.394, 12.744], [8.635, 1.146, 14.272], [0.641, 8.047, 22.216], [3.269, 4.764, 15.058], [4.368, 1.997, 17.24], [5.913, 9.328, 10.466], [0.372, 2.003, 14.416], [3.017, 3.083, 21.802], [5.289, 10.051, 16.112], [0.637, 3.101, 18.655], [7.091, 3.974, 17.306], [1.854, 9.357, 19.919], [2.643, 3.127, 15.633], [7.007, 5.742, 13.916], [6.854, 8.178, 18.458], [10.241, 7.079, 16.035], [0.659, 4.04, 21.369], [1.684, 1.15, 15.063], [1.198, 10.042, 15.049], [2.497, 8.82, 18.359], [10.04, 1.141, 19.472], [7.198, 8.971, 12.777], [0.139, 5.632, 23.244], [4.684, 10.374, 20.606], [4.852, 5.409, 15.402], [8.582, 3.773, 16.516], [5.69, 1.515, 10.581], [6.716, 0.826, 18.125], [5.743, 6.538, 17.218], [9.126, 2.169, 16.724], [8.1, 5.803, 19.078], [3.235, 10.141, 17.668]]}, "structure_after_r2SCAN": {"cell_angstrom": [10.5, 10.5, 32.0], "elements": "O O Si O O O O Si Si O O Si O O O Si O O Si Si Si O O Si O O O Si O O Si Si O O O O O Si Si O O O Si Si O O Si O O Si O O O O O O O O O Si O Si Si O O O O Si Si O O Si Hf O O O Hf Hf O O O Hf O Hf O Hf Hf O O Hf Hf O O O O Hf O O O O Hf Hf O Hf Hf O O O O O O O O O Hf Hf Hf Hf O O O O O Hf O O Hf O O O O Hf O O O Hf Hf O O O Hf O O O Tc Tc O O O Na O Tc O O O Na O O O O O Na O Na O Tc O Tc Na O O O O Tc O O Na O O O", "tags": "100010111010110001101101111100110011101101010001000101011110010100001000112212121111212222222122211212122112112211121222122111111112122211221221111111111111111111111111111111111111", "positions_angstrom": [[9.84, 2.595, 10.6], [0.514, 7.755, 7.984], [7.578, 5.099, 6.023], [5.448, 2.96, 7.377], [0.714, 0.978, 12.038], [6.96, 9.418, 5.806], [9.885, 9.579, 13.313], [0.875, 2.229, 10.933], [2.726, 0.5, 9.449], [1.35, 4.02, 5.439], [2.095, 9.443, 12.911], [0.034, 3.964, 6.423], [1.429, 1.436, 9.645], [2.815, 9.16, 17.488], [3.249, 5.728, 5.669], [6.077, 6.374, 8.277], [7.47, 6.648, 5.449], [0.433, 8.735, 11.084], [8.756, 1.728, 9.775], [3.808, 7.034, 6.433], [6.136, 3.057, 10.38], [9.992, 6.468, 9.856], [5.039, 7.69, 5.604], [8.763, 8.328, 13.428], [1.209, 6.211, 11.807], [8.021, 0.484, 10.515], [7.574, 2.885, 9.581], [5.353, 5.672, 11.191], [6.71, 7.757, 7.71], [0.316, 5.029, 7.614], [6.549, 0.207, 9.852], [3.458, 10.213, 12.475], [4.504, 6.445, 7.807], [2.979, 3.756, 7.51], [3.092, 1.362, 16.451], [3.561, 1.07, 13.431], [9.256, 7.176, 12.324], [4.164, 3.02, 8.334], [10.467, 7.145, 11.268], [8.636, 7.663, 14.834], [4.05, 3.232, 5.186], [1.922, 5.766, 9.383], [5.555, 2.891, 5.771], [0.632, 9.825, 12.3], [9.461, 0.794, 8.617], [3.743, 1.508, 8.742], [9.966, 0.881, 7.087], [3.29, 0.05, 10.893], [0.534, 10.145, 6.775], [2.902, 4.169, 5.919], [2.411, 9.718, 8.514], [6.094, 6.147, 9.83], [6.595, 4.036, 5.259], [6.148, 4.235, 11.56], [0.008, 2.388, 6.811], [5.046, 7.947, 18.318], [5.772, 6.968, 12.106], [1.728, 3.623, 11.145], [3.744, 5.543, 11.14], [0.559, 6.25, 8.625], [9.084, 4.483, 5.857], [6.02, 8.596, 11.985], [1.488, 8.949, 7.429], [4.827, 3.699, 9.62], [8.576, 0.774, 6.277], [6.12, 1.372, 5.596], [6.996, 5.216, 7.558], [7.029, 0.372, 6.532], [2.17, 5.233, 10.918], [2.605, 8.134, 6.543], [6.599, 0.377, 8.156], [6.583, 7.89, 6.085], [5.941, 9.962, 22.413], [4.171, 0.761, 22.387], [7.927, 5.129, 26.573], [3.008, -0.119, 24.767], [7.488, 0.669, 19.991], [4.119, 8.628, 25.049], [9.459, 5.162, 22.868], [10.785, 3.379, 24.569], [7.73, 1.402, 15.116], [5.863, 6.562, 22.461], [7.252, 2.614, 19.85], [4.866, 5.697, 19.059], [5.485, 1.631, 26.537], [2.755, 6.017, 21.585], [1.533, -0.122, 26.154], [5.538, -0.118, 24.573], [10.734, 1.631, 26.528], [4.122, 1.631, 25.058], [9.369, 5.128, 25.045], [10.732, 5.134, 26.524], [7.929, 8.624, 26.574], [11.122, 6.142, 20.642], [2.676, 1.629, 26.581], [6.784, -0.125, 26.158], [5.536, 3.378, 24.574], [4.321, 8.631, 22.937], [10.973, 5.335, 16.254], [8.254, 3.376, 24.766], [3.792, 3.121, 17.635], [6.782, 6.876, 26.152], [9.905, 3.626, 20.518], [6.783, 3.377, 26.159], [9.371, 1.628, 25.051], [9.772, 1.892, 22.923], [6.946, 5.091, 21.66], [3.005, 3.379, 24.768], [9.572, 4.251, 13.996], [9.114, 7.584, 20.71], [10.783, 6.878, 24.562], [8.255, -0.123, 24.764], [9.666, 8.692, 22.948], [4.213, 5.086, 17.143], [11.604, 4.451, 19.516], [1.53, 3.379, 26.157], [9.716, 0.059, 22.163], [4.119, 5.13, 25.051], [2.675, 5.131, 26.575], [10.787, -0.118, 24.566], [4.199, 5.295, 22.879], [5.533, 6.876, 24.567], [7.928, 1.625, 26.578], [10.787, 3.678, 22.46], [2.939, 6.611, 15.345], [9.383, 0.136, 20.161], [2.776, 9.814, 22.174], [3.763, 4.813, 13.545], [4.648, 3.71, 19.312], [4.702, 6.704, 20.816], [7.614, 0.561, 22.022], [1.53, 6.878, 26.149], [6.869, 8.237, 22.444], [3.002, 6.879, 24.757], [5.485, 8.627, 26.524], [9.369, 8.628, 25.043], [7.937, 4.395, 20.14], [1.152, 0.283, 21.679], [8.253, 6.878, 24.756], [2.677, 8.626, 26.574], [10.546, 6.908, 22.466], [10.734, 8.629, 26.519], [5.484, 5.131, 26.529], [2.781, 5.667, 19.488], [9.722, 7.19, 19.141], [6.672, 0.937, 16.37], [6.849, 5.507, 18.853], [11.176, 7.913, 18.624], [4.755, 9.309, 12.702], [9.813, 1.426, 14.249], [1.913, 7.853, 22.123], [4.04, 5.331, 15.138], [5.716, 2.322, 16.778], [6.058, 9.27, 10.451], [1.492, 2.919, 14.295], [4.588, 3.097, 21.752], [5.754, 10.15, 15.786], [1.916, 3.09, 18.247], [8.208, 4.821, 16.25], [3.206, 9.422, 20.145], [3.609, 3.464, 15.522], [7.649, 5.632, 13.868], [8.589, 7.914, 18.098], [11.359, 7.695, 16.127], [1.938, 3.726, 21.137], [2.504, 1.678, 14.85], [1.366, 10.904, 14.881], [4.041, 9.346, 18.618], [11.32, 1.174, 19.536], [7.382, 8.933, 12.758], [1.449, 5.342, 22.958], [5.92, 10.017, 20.362], [5.654, 5.945, 15.062], [9.733, 4.275, 15.716], [5.734, 1.473, 10.577], [7.586, 0.433, 17.758], [7.111, 6.841, 16.809], [10.019, 2.694, 16.284], [9.618, 5.443, 18.724], [4.667, 10.897, 18.277]]}, "run_times": ["melt and quench of 2 cells with the learned potential PET-MAD, 64 runs (180 atoms): 3,535 to 6,091 s each on 4 vCPUs (AMD EPYC).", "r²SCAN relaxation, 128 runs (180 atoms): 208 to 1,401 s each on 16 vCPUs (AMD EPYC, Intel Xeon).", "HSE06 single point (180 atoms): 2,008 s on 16 vCPUs (AMD EPYC)."]}